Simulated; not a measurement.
{"series": "The ions of Rh(EtCp)(C2H4)ₙ, in the gas", "what_changes": "the number of C2H4 ligands, n", "about": "These values are gathered from the members' own records, and the series may have further members that aren't given here. A pair of members is compared in the methods that have both. The methods disagree on it if two put it in opposite orders, each by more than any stated margin, and it's otherwise too close to tell if one is within that margin. Signs are counted likewise. A percentage is null where the mean size is within the margin. Agreement between methods doesn't show that they're right.", "quantities": [{"quantity": "the vertical ionisation energy, in eV", "methods_and_checks": ["Single points in PySCF, in a triple-zeta basis with diffuse functions (quadruple zeta for CCSD(T)), on ωB97X-D3(BJ) structures, with a shared spin–orbit shift and, unless the value is vertical, zero-point energy. A member may never have been made. The check that follows covers only the members that are marked as within it. On 24 measured vertical ionisation energies of transition metals' compounds (d⁰ and d¹⁰ halides and oxides, metallocenes and two carbonyls), ωB97M-V is off by a mean of 0.22 eV (2.3%), which passes the limit of 5% that was set beforehand, as do its trends."], "members": [{"member": "Rh(EtCp)", "note": "In the reference determinant of B2GP-PLYP-D3(BJ), Rh(EtCp)⁺ at the neutral's structure is a mixture of spins (⟨S²⟩ is 1.08, against 0.75 for a pure doublet), which makes B2GP-PLYP-D3(BJ) less sure.", "ωB97M-V": 6.46, "PBE0-D3(BJ)": 6.44, "r²SCAN-D4": 6.36, "B2GP-PLYP-D3(BJ)": 6.52, "CCSD(T)": 6.37}, {"member": "Rh(EtCp)(C2H4)", "ωB97M-V": 6.8, "PBE0-D3(BJ)": 6.69, "r²SCAN-D4": 6.63, "B2GP-PLYP-D3(BJ)": 6.83}, {"member": "Rh(EtCp)(C2H4)2", "ωB97M-V": 7.22, "PBE0-D3(BJ)": 7.12, "r²SCAN-D4": 7.09, "B2GP-PLYP-D3(BJ)": 7.21}], "agreement": {"margin": 0.05, "all methods": {"on_each_member's_sign": {"agree": 3, "disagree": 0}, "on_each_pair's_order": {"agree": 3, "disagree": 0}}, "PBE0-D3(BJ) against ωB97M-V": {"on_each_member's_sign": {"agree": 3, "disagree": 0}, "on_each_pair's_order": {"agree": 3, "disagree": 0}, "mean_difference": -0.0767, "mean_absolute_difference_as_percent_of_the_mean_size": 1.1, "mean_absolute_difference_in_changes_between_members_as_percent_of_their_mean_size": 11.8}, "r²SCAN-D4 against ωB97M-V": {"on_each_member's_sign": {"agree": 3, "disagree": 0}, "on_each_pair's_order": {"agree": 3, "disagree": 0}, "mean_difference": -0.133, "mean_absolute_difference_as_percent_of_the_mean_size": 2.0, "mean_absolute_difference_in_changes_between_members_as_percent_of_their_mean_size": 9.2}, "B2GP-PLYP-D3(BJ) against ωB97M-V": {"on_each_member's_sign": {"agree": 3, "disagree": 0}, "on_each_pair's_order": {"agree": 3, "disagree": 0}, "mean_difference": 0.0267, "mean_absolute_difference_as_percent_of_the_mean_size": 0.5, "mean_absolute_difference_in_changes_between_members_as_percent_of_their_mean_size": 9.2}}}, {"quantity": "the adiabatic ionisation energy, in eV", "methods_and_checks": ["Single points in PySCF, in a triple-zeta basis with diffuse functions (quadruple zeta for CCSD(T)), on ωB97X-D3(BJ) structures, with a shared spin–orbit shift and, unless the value is vertical, zero-point energy. A member may never have been made. Each ion has the lowest form that any start reached. Other isomers weren't searched for, and may lie lower. The check that follows covers only the members that are marked as within it. On 23 measured adiabatic ionisation energies of transition metals' compounds (small oxides, carbonyls, Cp compounds and three monofluorides), ωB97M-V is off by a mean of 0.22 eV (2.9%), which passes the limit of 5% that was set beforehand, as do its trends."], "members": [{"member": "Rh(EtCp)", "ωB97M-V": 6.28, "PBE0-D3(BJ)": 6.24, "r²SCAN-D4": 6.17, "B2GP-PLYP-D3(BJ)": 6.13, "CCSD(T)": 6.17}, {"member": "Rh(EtCp)(C2H4)", "ωB97M-V": 6.43, "PBE0-D3(BJ)": 6.4, "r²SCAN-D4": 6.39, "B2GP-PLYP-D3(BJ)": 6.53}, {"member": "Rh(EtCp)(C2H4)2", "ωB97M-V": 6.64, "PBE0-D3(BJ)": 6.67, "r²SCAN-D4": 6.67, "B2GP-PLYP-D3(BJ)": 6.85}], "agreement": {"margin": 0.05, "all methods": {"on_each_member's_sign": {"agree": 3, "disagree": 0}, "on_each_pair's_order": {"agree": 3, "disagree": 0}}, "PBE0-D3(BJ) against ωB97M-V": {"on_each_member's_sign": {"agree": 3, "disagree": 0}, "on_each_pair's_order": {"agree": 3, "disagree": 0}, "mean_difference": -0.0133, "mean_absolute_difference_as_percent_of_the_mean_size": 0.5, "mean_absolute_difference_in_changes_between_members_as_percent_of_their_mean_size": 19.4}, "r²SCAN-D4 against ωB97M-V": {"on_each_member's_sign": {"agree": 3, "disagree": 0}, "on_each_pair's_order": {"agree": 3, "disagree": 0}, "mean_difference": -0.04, "mean_absolute_difference_as_percent_of_the_mean_size": 0.9, "mean_absolute_difference_in_changes_between_members_as_percent_of_their_mean_size": 38.9}, "B2GP-PLYP-D3(BJ) against ωB97M-V": {"on_each_member's_sign": {"agree": 3, "disagree": 0}, "on_each_pair's_order": {"agree": 3, "disagree": 0}, "mean_difference": 0.0533, "mean_absolute_difference_as_percent_of_the_mean_size": 2.4, "mean_absolute_difference_in_changes_between_members_as_percent_of_their_mean_size": 100.0}}}, {"quantity": "the adiabatic electron affinity, in eV", "methods_and_checks": ["Single points in PySCF, in a triple-zeta basis with diffuse functions (quadruple zeta for CCSD(T)), on ωB97X-D3(BJ) structures, with a shared spin–orbit shift and, unless the value is vertical, zero-point energy. A member may never have been made. Each ion has the lowest form that any start reached. Other isomers weren't searched for, and may lie lower. The check that follows covers only the members that are marked as within it. On 36 measured adiabatic electron affinities of transition metals' compounds (mostly oxides and carbonyls, with only two halides), ωB97M-V is off by a mean of 0.20 eV (9.8%), which passes the limit of 12% that was set beforehand, as do its trends."], "members": [{"member": "Rh(EtCp)", "ωB97M-V": 0.52, "PBE0-D3(BJ)": 0.63, "r²SCAN-D4": 0.79, "B2GP-PLYP-D3(BJ)": 0.63, "CCSD(T)": 0.77}, {"member": "Rh(EtCp)(C2H4)", "ωB97M-V": 1.0, "PBE0-D3(BJ)": 0.96, "r²SCAN-D4": 1.0, "B2GP-PLYP-D3(BJ)": 0.87}, {"member": "Rh(EtCp)(C2H4)2", "note": "In ωB97M-V the anion lies above the neutral and a free electron, so it's at best metastable.", "ωB97M-V": -0.13, "PBE0-D3(BJ)": -0.14, "r²SCAN-D4": -0.02, "B2GP-PLYP-D3(BJ)": -0.25}], "agreement": {"margin": 0.05, "all methods": {"on_each_member's_sign": {"agree": 2, "disagree": 0, "too_close_to_tell": 1}, "on_each_pair's_order": {"agree": 3, "disagree": 0}}, "PBE0-D3(BJ) against ωB97M-V": {"on_each_member's_sign": {"agree": 3, "disagree": 0}, "on_each_pair's_order": {"agree": 3, "disagree": 0}, "mean_difference": 0.02, "mean_absolute_difference_as_percent_of_the_mean_size": 9.7, "mean_absolute_difference_in_changes_between_members_as_percent_of_their_mean_size": 13.3}, "r²SCAN-D4 against ωB97M-V": {"on_each_member's_sign": {"agree": 2, "disagree": 0, "too_close_to_tell": 1}, "on_each_pair's_order": {"agree": 3, "disagree": 0}, "mean_difference": 0.127, "mean_absolute_difference_as_percent_of_the_mean_size": 23.0, "mean_absolute_difference_in_changes_between_members_as_percent_of_their_mean_size": 23.9}, "B2GP-PLYP-D3(BJ) against ωB97M-V": {"on_each_member's_sign": {"agree": 3, "disagree": 0}, "on_each_pair's_order": {"agree": 3, "disagree": 0}, "mean_difference": -0.0467, "mean_absolute_difference_as_percent_of_the_mean_size": 21.8, "mean_absolute_difference_in_changes_between_members_as_percent_of_their_mean_size": 21.2}}}, {"quantity": "the peak of the total cross section for ionisation by electrons, in Å²", "methods_and_checks": ["The binary-encounter-Bethe (BEB) model, on PySCF's Hartree–Fock orbitals with its threshold moved to DFT's ionisation energy, or on G₀W₀'s levels from ωB97X-D3(BJ). Both have core potentials beyond Ne. On 1 measured peak cross section of a transition metal's compound, BEB on Hartree–Fock's levels is off by 0.30 Å² (2.0%), but that is too few to judge."], "members": [{"member": "Rh(EtCp)", "BEB on Hartree–Fock's levels": 22.6, "BEB on G₀W₀'s levels": 27.0}, {"member": "Rh(EtCp)(C2H4)", "BEB on Hartree–Fock's levels": 27.1, "BEB on G₀W₀'s levels": 32.0}, {"member": "Rh(EtCp)(C2H4)2", "BEB on Hartree–Fock's levels": 31.8, "BEB on G₀W₀'s levels": 37.8}], "agreement": {"BEB on G₀W₀'s levels against BEB on Hartree–Fock's levels": {"on_each_member's_sign": {"agree": 3, "disagree": 0}, "on_each_pair's_order": {"agree": 3, "disagree": 0}, "mean_difference": 5.1, "mean_absolute_difference_as_percent_of_the_mean_size": 18.8, "mean_absolute_difference_in_changes_between_members_as_percent_of_their_mean_size": 17.4}}}, {"quantity": "the mean static electronic polarisability, in Å³", "methods_and_checks": ["ωB97M-V without its VV10 term, in PySCF, with all electrons in x2c-TZVPPall and diffuse functions. The polarisability is the electronic part alone, from the dipole in small static fields. The check that follows covers only the members that are marked as within it. On 16 measured polarisabilities (of hydrides, halides, three metallocenes and OsO4), ωB97M-V is off by a mean of 0.31 Å³ (3.6%), which passes the limit of 6% that was set beforehand, as do its trends."], "members": [{"member": "Rh(EtCp)", "ωB97M-V": 16.5}, {"member": "Rh(EtCp)(C2H4)", "ωB97M-V": 20.5}, {"member": "Rh(EtCp)(C2H4)2", "ωB97M-V": 23.7}]}]}